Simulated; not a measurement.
{"formula": "MgVP2O7", "space_group": "C2", "property": "magnetic ground state among collinear orders", "method": {"name": "r²SCAN+U (U = 1 eV on V)", "program": "dft", "known_error": "On oxides and halides with a U in our tests, it told rightly whether a magnet has a net moment or is an antiferromagnet in 158 of 184, missed measured ordered moments by 0.3 μB on average, and gave an order to 10 of 11 that really have none. Its competing phases and elements may have used any of our builds. Put on one zero, their energies agreed within 0.13 meV per atom in nine of ten, but about one magnetic run in fifty ended in another state."}, "notes": ["The moments are spins alone, and a site's is that within a sphere whose radius is about 0.4 of its atom's shortest bond.", "In our tests on oxides, the gap in r²SCAN with a U missed measured ones by 0.5 eV on average, and was about as often too wide as too narrow."], "caution": "Some of these results are doubtful; see the notes after them.", "structure": {"cell": {"a": 6.501, "b": 8.413, "c": 4.5, "beta": 102.06}, "sites": [["Mg", "2a", 0, 0, 0], ["V", "2a", 0, 0.3747, 0], ["P", "4c", 0.2202, 0.6866, 0.4085], ["O", "2b", 0, 0.6782, 0.5], ["O", "4c", 0.1249, 0.1854, 0.2869], ["O", "4c", 0.223, 0.8391, 0.2255], ["O", "4c", 0.2371, 0.5378, 0.2231]], "relaxed_in": "r²SCAN+U (U = 1 eV on V)", "starting_structure": "a calculated one from the Open Quantum Materials Database"}, "values": {"magnetic_order": "antiferromagnetic", "kind_of_order_is_decided_in_this_method": true, "net_moment_μB_per_formula_unit": 0.0, "site_moments_μB": {"V": [2.27, -2.27]}, "list_of_orders": [{"order": "the ground state's order (spins opposed in all of the V–V pairs at 4.50 Å and all at 5.32 Å)", "energy_meV_per_magnetic_atom": -1.4}, {"order": "spins opposed in all of the V–V pairs at 4.50 Å and half at 5.32 Å", "energy_meV_per_magnetic_atom": -0.9}, {"order": "spins opposed in all of the V–V pairs at 4.50 Å and none at 5.32 Å", "energy_meV_per_magnetic_atom": -0.5}, {"order": "parallel spins", "energy_meV_per_magnetic_atom": 0}]}, "ground_state": {"method": "r²SCAN+U", "program": "dft", "energy_above_hull_meV_per_atom": 19}, "notes_on_the_results": {"notes": ["By their coarse meshes of k-points, the list's energies can be several meV off.", "Another structure of this formula, one from the Materials Project in space group P2_1/c, lies 10 meV per atom below the crystal.", "Spins are opposed in all of the V–V pairs at 4.50 Å and in all at 5.32 Å.", "This is the lowest state found from seven collinear starts. The list's distances and energies, per V, are from rougher runs with fewer k-points, on the structure relaxed from parallel spins. With the full k-points, and relaxed only where that promised a gain, this state lies 1.4 meV per V below parallel spins. Relaxing this order promised next to no gain, so its structure is the one to which the parallel start relaxed. The list leaves out further states, from +0.2 up."]}}